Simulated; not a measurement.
{"formula": "CrV2Cl6", "space_group": "P-1", "property": "band gap", "method": {"name": "HSE06, without phonons or spin–orbit coupling", "program": "dft", "known_error": "In our tests on 44 magnetic insulators of 3d metals, HSE06 missed the measured gap, mostly an edge of absorption, by 0.7 eV on average, and was usually too wide."}, "notes": ["Whether the gap is direct is judged in the zone of the magnetic cell, which is twice as large as the crystal's primitive cell and folds its bands.", "Excitations within a partly filled d shell can absorb light far below this gap.", "The remaining notes are on the crystal's structure and ground state.", "r²SCAN+U+rVV10 can choose the wrong magnetic order, or give one to a crystal that really has none.", "With a U, an order of the d orbitals can distort a crystal far more than it really does."], "values": {"band_gap_eV": 3.17, "gap_type": "indirect", "least_direct_gap_eV": 3.23, "sizes_of_the_largest_moments_within_atomic_spheres_μB": {"Cr": 3.44, "V": 2.48}}, "structure": {"cell": {"a": 3.603, "b": 6.855, "c": 8.444, "alpha": 75.92, "beta": 89.43, "gamma": 76.71}, "sites": [["Cr", "1a", 0, 0, 0], ["V", "2i", 0.3081, 0.3364, 0.6679], ["Cl", "2i", 0.0718, 0.9309, 0.3004], ["Cl", "2i", 0.3083, 0.3967, 0.3646], ["Cl", "2i", 0.3165, 0.2755, 0.9692]], "relaxed_in": "r²SCAN+U+rVV10 (U = 1 eV on Cr and 1 eV on V)", "starting_structure": "a calculated one from the Alexandria database"}, "ground_state": {"method": "r²SCAN+U+rVV10", "program": "dft", "energy_above_hull_meV_per_atom": 6, "band_gap_eV": 1.53, "magnetic_order": "antiferromagnetic"}, "notes_on_the_results": {"notes": ["The remaining notes are on the crystal's structure and ground state.", "The crystal's relaxation began in space group C2/m with 9 atoms in the primitive cell, and didn't keep that symmetry."]}, "run_times": {"this_property": ["HSE06 single point with band energies (18 atoms, 18 k-points, bands at 8 k-points, spin-polarised): 61 s on 16 vCPUs (Intel Xeon)."]}}